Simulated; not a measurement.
{"formula": "GeSb2Te4", "space_group": "R3m", "property": "relaxed structure and formation energy", "method": {"name": "r²SCAN+rVV10", "program": "dft", "known_error": "On layered crystals in our tests, it missed measured formation enthalpies by 0.08 eV per atom and volumes by 1.9% on average. Its competing phases and elements may have used one too. Put on one zero, their energies agreed within 0.13 meV per atom in nine of ten, but about one magnetic run in fifty ended in another state."}, "notes": ["The hull is built from a list of measured and predicted phases of these elements, in the same method. Most of those were relaxed by a learned potential and then loosely by DFT, which in a few left the potential's cell as it was.", "A label such as Sb1 counts that element's sites, in the structure's order.", "The formation energy is relative to diamond Ge, rhombohedral Sb and trigonal Te.", "Without spin–orbit coupling, a narrow gap in r²SCAN+rVV10 of a compound of Sb, Te, Hg or Tl can be too wide as well as too narrow.", "With spin–orbit coupling a gap in r²SCAN+rVV10 is usually too narrow, so it needn't be nearer the real one than the gap without."], "caution": "Some of these results are doubtful; see the notes after them.", "values": {"formation_energy_eV_per_atom": -0.096, "energy_above_hull_meV_per_atom": 17, "cohesive_energy_eV_per_atom": 2.91, "band_gap_eV": 0.27, "gap_is_direct": false, "least_direct_gap_eV": 0.32, "density_g_per_cm3": 6.23, "volume_Å3_per_atom": 31.46, "magnetic_order": "none", "formation_energy_with_spin_orbit_eV_per_atom": -0.088, "band_gap_with_spin_orbit_eV": 0.0, "states_at_fermi_level_with_spin_orbit_per_eV_per_atom": 0.016, "dimensions_of_bonding": 2, "is_polar": true, "nearest_neighbours_Å": {"Ge–Te": 2.82, "Sb–Te": 2.98}, "neighbours": {"Ge": "6 Te (3 at 2.82 and 3 at 3.25 Å)", "Sb1 and Sb2": "6 Te at 2.98 to 3.17 Å [SbTe₆ octahedron, angles 83 to 93°]", "Te1": "3 Sb at 2.98 Å", "Te2": "3 Ge at 2.82 Å", "Te3": "3 Sb at 3.00 Å and 3 Ge at 3.25 Å", "Te4": "6 Sb (3 at 3.15 and 3 at 3.17 Å)"}, "lowest_mixture_of_other_formulas": [{"formula": "GeSb6Te10", "space_group": "R-3m", "share_of_atoms": 0.607, "formation_energy_eV_per_atom": -0.123, "structure_is_by_analogy": true}, {"formula": "GeSbTe3", "space_group": "R-3", "share_of_atoms": 0.357, "formation_energy_eV_per_atom": -0.108, "structure_is_by_analogy": true}, {"formula": "Ge", "share_of_atoms": 0.036}], "energy_above_that_mixture_meV_per_atom": 17}, "measured": ["Measured on GeSb2Te4 (stable, layered, R-3m): density 6.467 g/cm³ (calculated from lattice parameters).", "Measured on GeSb2Te4 (layered tetradymite-like, R-3m): formation enthalpy -79.14 kJ/mol, or -0.1172 eV/atom (298 K, silver-saturated, extrapolated from 455-505 K, EMF of galvanic cells).", "Measured on GeSb2Te4 (phase not stated): formation enthalpy -92 kJ/mol.", "Measured on GeSb2Te4 (phase not stated): formation enthalpy -92 kJ/mol, or -0.136 eV/atom."], "structure": {"cell": {"a": 4.223, "c": 42.779}, "sites": [["Ge", "3a", 0, 0, 0], ["Sb", "3a", 0, 0, 0.2422], ["Sb", "3a", 0, 0, 0.4816], ["Te", "3a", 0, 0, 0.1081], ["Te", "3a", 0, 0, 0.3663], ["Te", "3a", 0, 0, 0.6164], ["Te", "3a", 0, 0, 0.8624]], "relaxed_in": "r²SCAN+rVV10", "before_relaxation": {"source": "a calculated one from the Materials Project", "space_group": "R3m", "cell": {"a": 4.282, "c": 44.573}, "sites": [["Ge", "3a", 0, 0, 0], ["Sb", "3a", 0, 0, 0.2462], ["Sb", "3a", 0, 0, 0.4895], ["Te", "3a", 0, 0, 0.1175], ["Te", "3a", 0, 0, 0.365], ["Te", "3a", 0, 0, 0.6186], ["Te", "3a", 0, 0, 0.8683]]}}, "notes_on_the_results": {"notes": ["DFT reaches this structure both by itself and after a learned potential has taken the relaxation's first steps. No distortion of lower symmetry was looked for, except any that an order of spins or orbitals brings, so the crystal may be unstable against one.", "The values with spin–orbit coupling rest on a further run, with no atom moved. All the others leave it out. The states at the Fermi level that it has with the coupling are averaged over about 0.1 eV, and the mesh of k-points doesn't resolve so few.", "With a gap as narrow as this crystal's, r²SCAN+rVV10 can put the wrong valley lowest, as it does in Ge.", "The crystal's relaxation moved far from the starting structure.", "Through its 6 Te, Ge shares edges with 6 Ge and 3 Sb, and corners with 3 Sb. Through its 6 Te, Sb1 shares edges with 3 Ge and 9 Sb, and corners with 3 Ge and 3 Sb (Sb–Te–Sb 179°). Through its 6 Te, Sb2 shares edges with 9 Sb, and corners with 3 Sb (Sb–Te–Sb 179°).", "The strongest bonds, judged by their lengths, form layers, and the shortest contact between those is Te–Te at 4.03 Å.", "Another structure of this formula, one from Alexandria in space group R-3m, lies 9 meV per atom below the crystal. That structure has a formation energy of −0.105 eV per atom and 30.9 Å³ per atom, and is listed with 7 atoms in its primitive cell. On its own mesh of k-points, that structure's gap is 0.6 eV in r²SCAN+rVV10 (a full calculation, which looks between those k-points, may find it up to 1 eV narrower, or closed).", "No moments survive from a start with parallel spins.", "The band gap is indirect, from the zone-boundary point k = (0, 0, 1.5) to a point near k = (0.05, 0, 0.36). At their nearest, the two edges' k-points lie 0.19 Å⁻¹ apart. The least direct gap lies at a point near k = (0.06, 0, 0.37). Here k is in the reciprocal axes of the conventional cell.", "With spin–orbit coupling it has no gap, as the valence and conduction bands overlap by at least 0.12 eV."]}, "run_times": {"relaxation_and_ground_state": ["The learned potential PET-MAD, first guess at the structure, which DFT may not use (7 atoms): 12 s on 4 vCPUs (AMD EPYC).", "r²SCAN+rVV10 single point, 3 runs (7 atoms): from 7 s (64 k-points) to 13 s (49 k-points, spin-polarised) on 4 vCPUs, summing to 30 s.", "r²SCAN+rVV10 relaxation, 2 runs (7 atoms): 14 s (49 k-points, 7 steps) and 26 s (100 k-points, 8 steps) on 4 vCPUs (AMD EPYC).", "r²SCAN+rVV10 relaxation (7 atoms, 196 k-points, 6 steps): 10 s on 16 vCPUs (AMD EPYC).", "r²SCAN+rVV10 single point with band energies (7 atoms, 121 k-points, bands at 88 k-points): 9 s on 16 vCPUs (AMD EPYC).", "r²SCAN+rVV10 single point with band energies, 5 runs (7 atoms, 121 k-points): from 8 s (bands at 11 k-points) to 16 s (bands at 38 k-points) on 4 vCPUs (AMD EPYC), summing to 57 s.", "r²SCAN+rVV10+SOC single point with band energies (7 atoms, 64 k-points, bands at 11 k-points): 9 s on 16 vCPUs (AMD EPYC).", "r²SCAN+rVV10+SOC single point with density of states (7 atoms, 100 k-points, 800-point k-mesh for the density of states): 59 s on 16 vCPUs (AMD EPYC).", "Together these used 32 vCPU-minutes."]}}